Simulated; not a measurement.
{"formula": "LaMn4O(BO3)3", "space_group": "Cm", "property": "effective masses", "method": {"name": "r²SCAN+U without spin–orbit coupling or phonons, as the bare bands' conductivity masses, averaged over each edge's carriers at 300 K", "program": "The DFT code and BoltzTraP2 26.3.1"}, "notes": ["A carrier's mass is the harmonic mean over directions.", "The distance to the next band is the least at one k-point, among the states within 0.1 eV of the edge.", "The moments are held in their order, which a real crystal may have lost at 300 K. Another order, even of nearly the same energy, can halve or double a heavy mass.", "These masses can depend strongly on the U, and with the same U two codes differed by a quarter in one of our tests. Real carriers in such a crystal may hop as small polarons, which are left out.", "Coordinates of k are in the reciprocal axes of the conventional cell.", "The remaining notes are on the crystal's structure and ground state.", "In our tests on oxides of divalent Mn or Ni, the gap in r²SCAN with a U was mostly too narrow, by up to 1.8 eV.", "r²SCAN+U can choose the wrong magnetic order, or give one to a crystal that really has none."], "caution": "Some of these results are doubtful; see the notes after them.", "values": {"electron_mass_mₑ": 0.53, "electron_masses_by_direction_mₑ": {"along c": 0.46, "along b": 0.52, "normal to the bc plane": 0.64}, "electron_density_of_states_mass_mₑ": 0.52, "effective_density_of_conduction_states_at_300_K_per_cm3": 9.5e+18, "conduction_bottom_at": "Γ", "distance_to_the_next_conduction_band_of_its_spin_eV": 0.77, "hole_mass_mₑ": 8.5, "hole_masses_by_direction_mₑ": {"along b": 4.6, "at 24° from [101]": 9.9, "at 19° from [10−1]": 27}, "hole_density_of_states_mass_mₑ": 13, "effective_density_of_valence_states_at_300_K_per_cm3": 1.2e+21, "valence_top_at": "zone-boundary point k = (0, 0, 0.5)", "distance_to_the_next_valence_band_of_its_spin_eV": 0.21}, "structure": {"cell": {"a": 7.816, "b": 15.512, "c": 3.447, "beta": 100.25}, "sites": [["La", "2a", -0.0022, 0, -0.0017], ["Mn", "4b", 0.1557, 0.3845, 0.3476], ["Mn", "4b", 0.2968, 0.1783, 0.6775], ["B", "2a", 0.3994, 0, 0.7248], ["B", "4b", 0.4762, 0.3011, 0.1058], ["O", "2a", 0.2223, 0, 0.6032], ["O", "2a", 0.799, 0, 0.4152], ["O", "4b", 0.129, 0.1532, 0.1115], ["O", "4b", 0.3212, 0.3353, 0.9133], ["O", "4b", 0.478, 0.2235, 0.2974], ["O", "4b", 0.4852, 0.0776, 0.7835]], "relaxed_in": "r²SCAN+U (U = 1.7 eV on Mn)", "starting_structure": "a calculated one from the Open Quantum Materials Database"}, "ground_state": {"method": "r²SCAN+U", "program": "dft", "energy_above_hull_meV_per_atom": 40, "magnetic_order": "antiferromagnetic"}, "notes_on_the_results": {"on_the_method": {"known_error": "We have no test on magnets or on bands as narrow as its holes', whose masses depend strongly on the functional and the U, and whose real carriers often hop as small polarons."}}, "run_times": {"this_property": ["r²SCAN+U single point with band energies, 6 runs (18 atoms, 192 k-points, spin-polarised): from 37 s (bands at 1 k-point) to 1.7 min (bands at 320 k-points) on 16 vCPUs, summing to 7.5 min.", "BoltzTraP2, band interpolation and Boltzmann transport (18 atoms, 6 bands, 651 irreducible k-points): 11 s on 4 vCPUs (Intel Xeon).", "Together these used 2.0 vCPU-hours."]}}